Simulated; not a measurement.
{"formula": "C18H13Br3N2O", "space_group": "P-1", "property": "spin–orbit splittings at the band edges", "method": {"name": "r²SCAN with spin–orbit coupling", "program": "dft", "known_error": "In our tests on 11 semiconductors with no atom heavier than tellurium, r²SCAN's split-off energies were typically 5% under the measured ones (in Carrier and Wei, arXiv:cond-mat/0403409), while its gaps are usually too narrow, and its spin splittings have had only one test against measurement (Sakano et al., arXiv:1205.3005)."}, "notes": ["The bands, and so the gap, were made self-consistent with spin–orbit coupling, with no atom moved.", "The crystal has an inversion, which with time reversal keeps every level twofold, so no band's spins are split.", "Coordinates of k are in the reciprocal axes of the conventional cell.", "The remaining notes are on the crystal's structure and ground state.", "In a crystal of molecules, the gap in r²SCAN+rVV10 was typically 35 to 45% narrower than by G₀W₀ in our tests."], "structure": {"cell": {"a": 8.115, "b": 10.159, "c": 10.713, "alpha": 74.7, "beta": 87.7, "gamma": 81.39}, "sites": [["C", "2i", 0.0114, 0.2853, 0.2119], ["C", "2i", 0.0218, 0.791, 0.5511], ["C", "2i", 0.0512, 0.845, 0.1291], ["C", "2i", 0.0743, 0.6012, 0.1457], ["C", "2i", 0.0746, 0.7735, 0.6854], ["C", "2i", 0.089, 0.3994, 0.8137], ["C", "2i", 0.1186, 0.1509, 0.8343], ["C", "2i", 0.1461, 0.7246, 0.1195], ["C", "2i", 0.158, 0.2256, 0.4623], ["C", "2i", 0.173, 0.3404, 0.2189], ["C", "2i", 0.1883, 0.2767, 0.8023], ["C", "2i", 0.2055, 0.3453, 0.3575], ["C", "2i", 0.2215, 0.0275, 0.8282], ["C", "2i", 0.2906, 0.474, 0.0356], ["C", "2i", 0.3571, 0.2747, 0.7627], ["C", "2i", 0.3641, 0.3257, 0.0676], ["C", "2i", 0.3855, 0.0281, 0.791], ["C", "2i", 0.4533, 0.1529, 0.7574], ["H", "2i", 0.0322, 0.7031, 0.8854], ["H", "2i", 0.0527, 0.885, 0.4848], ["H", "2i", 0.1067, 0.9393, 0.1091], ["H", "2i", 0.1274, 0.4373, 0.3728], ["H", "2i", 0.1451, 0.493, 0.7926], ["H", "2i", 0.1681, 0.9322, 0.8541], ["H", "2i", 0.1838, 0.2371, 0.5575], ["H", "2i", 0.1917, 0.8077, 0.698], ["H", "2i", 0.2761, 0.7224, 0.0924], ["H", "2i", 0.4089, 0.3709, 0.7368], ["H", "2i", 0.4177, 0.8476, 0.2737], ["H", "2i", 0.4641, 0.9338, 0.7853], ["H", "2i", 0.4606, 0.2839, 0.0102], ["O", "2i", 0.3228, 0.5685, 0.9454], ["N", "2i", 0.1726, 0.4794, 0.1306], ["N", "2i", 0.3027, 0.2522, 0.1686], ["Br", "2i", 0.1705, 0.6471, 0.4829], ["Br", "2i", 0.2934, 0.0485, 0.4581], ["Br", "2i", 0.4326, 0.3767, 0.3803]], "relaxed_in": "r²SCAN+rVV10", "starting_structure": "a measured one from the Crystallography Open Database"}, "values": {"r²SCAN_gap_without_the_coupling_eV": 2.52, "r²SCAN_gap_with_the_coupling_eV": 2.52, "valence_top_at": "Γ", "conduction_bottom_at": "zone-boundary point k = (0.5, 0, 0.5)", "valence_spin_splitting_meV": 0, "valence_spin_splitting_coefficient_α_eV_Å": 0, "conduction_spin_splitting_meV": 0, "conduction_spin_splitting_coefficient_α_eV_Å": 0}, "ground_state": {"method": "r²SCAN+rVV10", "program": "dft", "energy_above_hull_meV_per_atom": 307, "magnetic_order": "none"}, "notes_on_the_results": {"notes": ["Without the coupling, neither edge is a threefold level that lies clear of the other bands, so no split-off energy is given.", "The remaining notes are on the crystal's structure and ground state.", "Its volume ends 5% smaller than in the measured structure from which it began. The calculation leaves out thermal and zero-point expansion."]}, "run_times": {"this_property": ["r²SCAN single point, 2 runs (74 atoms): 13 s (12 k-points) and 37 s (54 k-points) on 16 vCPUs (Intel Xeon).", "r²SCAN single point with band energies, 3 runs (74 atoms, 12 k-points): from 21 s (bands at 15 k-points) to 46 s (bands at 69 k-points) on 16 vCPUs (Intel Xeon), summing to 98 s.", "r²SCAN+SOC single point with band energies (74 atoms, 12 k-points, with a search for the band edges over many further k-points): 46 s on 16 vCPUs (Intel Xeon).", "Together these used 52 vCPU-minutes."]}}